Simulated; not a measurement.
{"formula": "KTl3Br4", "space_group": "Cmmm", "property": "orbital make-up of the electronic states", "method": {"name": "r²SCAN+rVV10, with Löwdin's projections of the states", "program": "our DFT code", "known_error": "In our tests on 61 crystals, our DFT code and VASP agreed within 0.05 eV on a centre and 1 point on a share nine times in ten, but another choice of orbitals often changes a share by 10 to 60% of itself, and typically moves a centre by 0.1 eV, or by 0.3 for an early metal's d and 0.7 for a metal's p."}, "notes": ["Our DFT code projects the states on free atoms' orbitals, made orthogonal by Löwdin's method, and our own script averages over energy, so counts and shares are approximate.", "A shell's centre is the mean energy of the middle 80% of its filled states, over all its element's atoms, and its marks are the means around their 10% and 90% points. Its count includes its share of the bonds, so a formally empty shell has one too.", "Energies are from the valence-band top, and states are counted down to −17 eV. A shell may have gaps between its marks, so its centre is a mean and needn't be a level. Weight in a distant band can pull a mark far out, and the centre too.", "The shares of the highest filled and the lowest empty state are means over any states that are degenerate with them. Those within 0.3 eV can differ, since a flatter band nearby can outweigh that state.", "The rest of the states lies in shells that aren't named, such as most elements' outer s, or in no orbital, as between the atoms. Most metals' empty p shells aren't projected on, so their neighbours' counts and shares take in part of that weight.", "These states are calculated without spin–orbit coupling, which would split Br 4p and Tl 6p.", "The remaining notes are on the crystal's structure and ground state.", "Without spin–orbit coupling, the gap in r²SCAN+rVV10 of a halide of Tl or Pb is typically about 10% too narrow.", "With spin–orbit coupling a gap in r²SCAN+rVV10 is usually too narrow, so it needn't be nearer the real one than the gap without."], "values": {"filled_shells": {"K 3p": {"electrons_per_atom": 6.0, "centre_eV": -12.95, "lower_mark_eV": -13.1, "upper_mark_eV": -12.9}, "Tl 6s": {"electrons_per_atom": 1.9, "centre_eV": -4.0, "lower_mark_eV": -5.2, "upper_mark_eV": -0.8}, "Tl 6p": {"electrons_per_atom": 0.8, "centre_eV": null, "lower_mark_eV": null, "upper_mark_eV": -1.7}, "Br 4p": {"electrons_per_atom": 5.5, "centre_eV": -2.1, "lower_mark_eV": -3.6, "upper_mark_eV": -1.0}}, "shares_within_0.3_eV_of_the_valence_band_top_percent": {"Br 4p": 61, "Tl 6s": 35, "Tl 6p": 3, "the rest": 1}, "shares_within_0.3_eV_of_the_conduction_band_bottom_percent": {"Tl 6p": 82, "Br 4p": 3, "Tl 6s": 1, "the rest": 14}, "shares_of_the_highest_filled_state_percent": {"Br 4p": 62, "Tl 6s": 37, "the rest": 1}, "shares_of_the_lowest_empty_state_percent": {"Tl 6p": 85, "Br 4p": 1, "the rest": 14}}, "structure": {"cell": {"a": 9.35, "b": 13.176, "c": 4.644}, "sites": [["K", "2a", 0, 0, 0], ["Tl", "2b", 0.5, 0, 0], ["Tl", "4f", 0.25, 0.25, 0.5], ["Br", "4h", 0.2451, 0, 0.5], ["Br", "4i", 0, 0.2473, 0]], "relaxed_in": "r²SCAN+rVV10", "starting_structure": "a calculated one from the Alexandria database"}, "ground_state": {"method": "r²SCAN+rVV10", "program": "our DFT code", "energy_above_hull_meV_per_atom": 26, "magnetic_order": "none"}, "notes_on_the_results": {"notes": ["Part of Tl 6p lies far down, among the s bands, which pull its lower mark down to −14.4 eV, and can pull its centre too, which comes out at −4.25 eV, so neither is given as a value.", "The highest energy at which K 3p holds most of the states is −12.87 eV, and the next band begins 2.30 eV above that."]}, "run_times": {"this_property": ["Our DFT code, r²SCAN+rVV10 single point with density of states (8 atoms, 96 k-points, 768-point k-mesh for the density of states): 21 s on 16 vCPUs (Intel Xeon)."]}}